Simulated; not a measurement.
{"formula": "CaAg2PdF6", "space_group": "C2/m", "property": "relaxed structure and formation energy", "method": {"name": "r²SCAN", "program": "dft", "known_error": "On oxides and halides in our tests, it missed measured formation enthalpies by 0.07 eV per atom and volumes by 1% on average. Its competing phases and elements may have used any of our builds. Put on one zero, their energies agreed within 0.13 meV per atom in nine of ten, but about one magnetic run in fifty ended in another state."}, "notes": ["The hull is built from a list of measured and predicted phases of these elements, in the same method. Most of those were relaxed by a learned potential and then loosely by DFT, which in a few left the potential's cell as it was.", "In our tests the cohesive energies of 22 transition metals missed by 0.4 eV per atom on average, and a compound carries its elements' errors in proportion.", "A label such as F1 counts that element's sites, in the structure's order.", "Our list of phases has no other structure of this formula, so none was compared.", "r²SCAN puts Cu's and Ag's filled d levels too high, so such a compound's gap is typically 1 to 2 eV too narrow, and can close."], "values": {"formation_energy_eV_per_atom": -2.103, "energy_above_hull_meV_per_atom": 72, "cohesive_energy_eV_per_atom": 3.82, "band_gap_eV": 1.66, "gap_is_direct": true, "least_direct_gap_eV": 1.66, "density_g_per_cm3": 5.42, "volume_Å3_per_atom": 14.6, "magnetic_order": "none", "dimensions_of_bonding": 3, "is_polar": false, "nearest_neighbours_Å": {"Pd–F": 1.96, "Ca–F": 2.21, "Ag–F": 2.25}, "neighbours": {"Ag": "6 F at 2.25 to 2.72 Å and 1 Pd at 3.02 Å [2 more F at 3.11 Å]", "Ca": "6 F (2 at 2.21 and 4 at 2.26 Å) [CaF₆ octahedron, angles 77 to 103°]", "Pd": "4 F at 1.96 Å and 2 Ag at 3.02 Å [PdF₄ square]", "F1": "1 Ca at 2.21 Å and 2 Ag at 2.25 and 2.52 Å", "F2": "1 Pd at 1.96 Å, 1 Ca at 2.26 Å and 2 Ag at 2.55 and 2.72 Å"}, "shortest_distances_of_other_pairs_Å": {"Ag–Ca": 3.43, "Ag–Ag": 3.65, "Ca–Pd": 3.74}, "lowest_mixture_of_other_formulas": [{"formula": "Ag2PdF4", "space_group": "P2_1/c", "share_of_atoms": 0.7, "formation_energy_eV_per_atom": -1.288, "structure_is_by_analogy": true}, {"formula": "CaF2", "space_group": "Fm-3m", "share_of_atoms": 0.3, "formation_energy_eV_per_atom": -4.245, "structure_is_from": "the Materials Project"}], "energy_above_that_mixture_meV_per_atom": 72}, "structure": {"cell": {"a": 11.314, "b": 6.111, "c": 4.307, "beta": 101.25}, "sites": [["Ag", "4i", 0.2783, 0, 0.7938], ["Ca", "2a", 0, 0, 0], ["Pd", "2d", 0, 0.5, 0.5], ["F", "4i", 0.1857, 0, 0.2806], ["F", "8j", 0.088, 0.2749, 0.7771]], "relaxed_in": "r²SCAN", "before_relaxation": {"source": "a calculated one from the Alexandria database", "space_group": "C2/m", "cell": {"a": 11.543, "b": 6.029, "c": 4.785, "beta": 106.84}, "sites": [["Ag", "4i", 0.2863, 0, 0.7819], ["Ca", "2a", 0, 0, 0], ["Pd", "2d", 0, 0.5, 0.5], ["F", "4i", 0.1822, 0, 0.3114], ["F", "8j", 0.086, 0.2754, 0.7938]]}}, "notes_on_the_results": {"notes": ["DFT reaches this structure both by itself and after a learned potential has taken the relaxation's first steps. No distortion of lower symmetry was looked for, except any that an order of spins or orbitals brings, so the crystal may be unstable against one.", "Through its 6 F, Ag shares a face with 1 Ca, edges with 2 Ag and 1 Pd, and corners with 2 Ag (Ag–F–Ag 129°), 3 Ca and 2 Pd. Through its 6 F, Ca shares faces with 2 Ag, and corners with 6 Ag and 4 Pd. Through its 4 F, Pd shares edges with 2 Ag, and corners with 4 Ag and 4 Ca.", "The formation energy is relative to fcc Ag, fcc Ca, fcc Pd (ferromagnetic in r²SCAN, unlike the real metal; the moments lower that metal by about 10 meV per Pd atom) and F₂ molecules.", "No moments survive from a start with parallel spins.", "The band gap is direct, at the zone-boundary point k = (0.5, 0.5, 0). Here k is in the reciprocal axes of the conventional cell."]}, "run_times": {"relaxation_and_ground_state": ["The learned potential PET-MAD, first guess at the structure, which DFT may not use (10 atoms): 15 s on 4 vCPUs (AMD EPYC).", "r²SCAN single point, 3 runs (10 atoms): from 12 s (60 k-points, spin-polarised) to 23 s (270 k-points) on 4 vCPUs (AMD EPYC), summing to 51 s.", "r²SCAN relaxation, 3 runs (10 atoms): from 9 s (48 k-points, 2 steps) to 19 s (48 k-points, 7 steps) on 4 vCPUs (AMD EPYC), summing to 43 s.", "r²SCAN single point with band energies, 3 runs (10 atoms, 60 k-points): from 10 s (bands at 15 k-points) to 27 s (bands at 138 k-points) on 4 vCPUs (AMD EPYC), summing to 51 s.", "Together these used 11 vCPU-minutes."]}}